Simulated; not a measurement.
{"formula": "Mn2VO9", "space_group": "P2_1", "property": "piezoelectric response", "method": {"name": "r²SCAN+U+rVV10 (U = 1.7 eV on Mn and 1 eV on V), from the Berry phases and stresses of strained cells, the Born charges and the vibrations at Γ, at 0 K, with those charges from Berry phases, and with the electronic permittivity in HSE06, in its magnetic order", "program": "dft", "known_error": "In our tests of r²SCAN on three crystals like wurtzite, d₃₃ was 2 to 20% from the measured one, and a soft crystal's coefficients, or those whose electrons' and atoms' parts largely cancel, can be much further off; none of those tests was on a magnet."}, "notes": ["The coefficients are the independent ones of one domain, in Voigt's notation, with x along a and y in the plane of a and b. e is for a held strain, and d for a free crystal. Both change sign in the inverted crystal.", "The remaining notes are on the crystal's structure and ground state.", "In our tests on oxides, the gap in r²SCAN with a U missed measured ones by 0.5 eV on average, and was about as often too wide as too narrow.", "r²SCAN+U+rVV10 can choose the wrong magnetic order, or give one to a crystal that really has none.", "With a U, an order of the d orbitals can distort a crystal far more than it really does."], "caution": "Some of these results are doubtful; see the notes after them.", "structure": {"cell": {"a": 5.194, "b": 8.886, "c": 7.492, "beta": 109.95}, "sites": [["Mn", "2a", 0.0064, 0, 0.4797], ["Mn", "2a", 0.2721, 0.1694, 0.0672], ["V", "2a", 0.3717, 0.5878, 0.2349], ["O", "2a", 0.0329, 0.6626, 0.6038], ["O", "2a", 0.0634, 0.6218, 0.0304], ["O", "2a", 0.1084, 0.3826, 0.6831], ["O", "2a", 0.1464, 0.4839, 0.3619], ["O", "2a", 0.3048, 0.3461, 0.0898], ["O", "2a", 0.3338, 0.9666, 0.5862], ["O", "2a", 0.4022, 0.1071, 0.9018], ["O", "2a", 0.4026, 0.0767, 0.2533], ["O", "2a", 0.4153, 0.7387, 0.3489]], "relaxed_in": "r²SCAN+U+rVV10 (U = 1.7 eV on Mn and 1 eV on V)", "starting_structure": "a guess, made by putting other elements into another crystal's structure, and relaxing or resizing it with learned potentials"}, "values": {"largest_longitudinal_e_C_per_m2": 0.4, "largest_longitudinal_d_pC_per_N": 11.3, "largest_shear_d_pC_per_N": 24.1, "size_of_hydrostatic_d_pC_per_N": 9.3, "largest_longitudinal_g_mV_m_per_N": 166, "largest_thickness_coupling_k2_percent": null, "largest_shear_thickness_coupling_k2_percent": null, "largest_clamped_film_e31f_C_per_m2": 0.22, "largest_harvesting_figure_GPa": 0.42, "e_C_per_m2": {"e14": -0.07, "e16": 0.35, "e21": 0.11, "e22": 0.29, "e23": 0.16, "e25": -0.02, "e34": 0.16, "e36": 0.0}, "d_pC_per_N": {"d14": 0.2, "d16": 23.8, "d21": -1.3, "d22": 9.0, "d23": 1.6, "d25": 0.1, "d34": 15.3, "d36": 3.0}, "elastic_constants_GPa": {"C11": 82.5, "C12": 21.0, "C13": 19.0, "C22": 33.0, "C23": 12.7, "C33": 46.3, "C44": 11.1, "C55": 33.5, "C66": 14.7, "C15": 10.2, "C25": -0.8, "C35": -3.9, "C46": -3.1}}, "ground_state": {"method": "r²SCAN+U+rVV10", "program": "dft", "energy_above_hull_meV_per_atom": 409, "magnetic_order": "antiferromagnetic"}, "notes_on_the_results": {"notes": ["Perturbation theory here doesn't take r²SCAN with spin, so the electronic permittivity, on which k² and g rest in part, is HSE06's. In our tests HSE06's electronic permittivity was 5% below the measured one in MnO, and 7 to 25% below PBEsol+U's in four oxides. A soft polar vibration may need a finer k-mesh than this calculation has, so the values are less certain than usual.", "The longitudinal e is largest in size along (x, y, z) = (−0.70, −0.70, 0.18), at −0.40 C/m². Of that, −0.25 comes from the electrons with the atoms held, and −0.15 from the atoms' shifts, to which the vibration at 294 cm⁻¹ (66% O and 31% V, by kinetic energy) gives −0.30.", "The coupling k² of a plate's longitudinal thickness vibration is too unsure to count as a result, since a strain or a vibration is so soft that a small error in its stiffness would change it by more than a quarter. A shear thickness vibration's k² is too unsure to count as a result, since a small error in the forces would change it by more than a quarter.", "In a film that its substrate holds in the plane, the transverse coefficient e₃₁,f, which is the charge on its faces for a stretch in the plane, is up to 0.22 C/m² in size, with the film's normal along (x, y, z) = (0.69, 0.69, 0.22). With that normal, e₃₁,f is −0.22 C/m² for a stretch along (x, y, z) = (0.72, −0.69, −0.07), against 0.00 for one across that. Of the −0.22, −0.47 comes from the electrons with the atoms held, and +0.25 from the atoms' shifts, to which the vibration at 236 cm⁻¹ (87% O, by kinetic energy) gives +0.20. The harvesting figure e₃₁,f²/ε is up to 0.42 GPa, with the normal along (x, y, z) = (0.56, 0.76, 0.33), where e₃₁,f is 0.21 C/m² in size.", "In size, the largest longitudinal d is 11.3 pC/N, along (x, y, z) = (0.65, 0.74, 0.18). The largest voltage coefficient g of a plate with electrodes on its faces, which is d over the free crystal's permittivity, both along its normal, is 166 mV m/N, along (x, y, z) = (0.00, 0.98, 0.22). The largest shear coefficient of any cut is 24.1 pC/N in size, with the field along (x, y, z) = (0.98, 0.00, 0.18), and the shear in a plane that contains the field. The hydrostatic coefficient, which is the polarisation that an equal pressure on all sides gives, is 9.3 pC/N in size. For a field along the polar axis, in whichever sense gives the larger result, the least of the three principal strain coefficients is −1.3 pC/N.", "Those oversensitive figures came out as follows: the longitudinal k² 4.7% and the shear k² 4.1%.", "A comparison in PBEsol, with a U of 3.9 eV on Mn and 2.4 eV on V, without dispersion forces, on the crystal relaxed again, gave no result. A small error in the forces would change the coefficients e by more than a quarter, mostly through the vibration at 17 cm⁻¹. That vibration's kinetic energy is 60% O, 26% Mn and 14% V. A soft polar vibration may need a finer k-mesh than is used for a cell of this size, so the error allowed for is 3 times the usual one. That relaxation, and any run in PBEsol with phonons or Berry phases, count in this record's times, but not in its values.", "The remaining notes are on the crystal's structure and ground state.", "The crystal's relaxation began in space group Cmc2_1 with 24 atoms in the primitive cell, and didn't keep that symmetry."]}, "run_times": {"this_property": ["r²SCAN+U+rVV10 finite-difference Γ-point phonons with their ground state (48 atoms, 36 k-points, spin-polarised): 1.8 h on 16 vCPUs (Intel Xeon).", "r²SCAN+U+rVV10 single point with Berry-phase polarisation, 82 runs (48 atoms, spin-polarised): from 63 s (150 k-points) to 9.1 min (100 k-points) on 16 vCPUs, summing to 5.9 h.", "HSE06 single point (48 atoms, 16 k-points, spin-polarised): 35 min on 16 vCPUs (AMD EPYC).", "HSE06 DFPT permittivity and Born charges with their ground state (48 atoms, 16 k-points, further k-points of its own for the field's response, spin-polarised): 48 min on 32 vCPUs (Intel Xeon).", "PBEsol+U single point, 3 runs (48 atoms, spin-polarised): from 19 s (20 k-points) to 69 s (64 k-points) on 16 vCPUs (Intel Xeon), summing to 2.1 min.", "PBEsol+U search for the lowest filling of the orbitals (48 atoms, 6 k-points, spin-polarised, light settings): 2.2 min on 4 vCPUs (Intel Xeon).", "PBEsol+U relaxation, 3 runs (48 atoms, spin-polarised): from 13 s (24 k-points, 2 steps) to 70 s (30 k-points, 15 steps) on 16 vCPUs (AMD EPYC), summing to 1.8 min.", "PBEsol+U single point with band energies, 3 runs (48 atoms, 60 k-points, spin-polarised): from 39 s (bands at 36 k-points) to 72 s (bands at 10 k-points) on 16 vCPUs, summing to 2.9 min.", "PBEsol+U DFPT Γ-point phonons, permittivity and Born charges with their ground state (48 atoms, 36 k-points, further k-points of its own for the field's response, spin-polarised): 37 min on 16 vCPUs (Intel Xeon).", "PBEsol+U single point with Berry-phase polarisation, 9 runs (48 atoms, 150 k-points, spin-polarised): 1.7 to 4.7 min each on 16 vCPUs (Intel Xeon), summing to 26 min.", "Together these used 177 vCPU-hours."]}}